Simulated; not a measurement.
{"material": "amorphous Si₉₅Zn₅ oxide", "family": "silicate glasses and oxynitrides", "design": {"base": "Si", "second": "Zn", "second_percent": 5, "third": null, "third_percent": 0, "fourth": null, "fourth_percent": 0, "nitrogen": 0}, "nominal_atomic_percent": {"O": 66.1, "Si": 32.2, "Zn": 1.69}, "method": "One cell of this glass, which learned potentials quenched from the melt and DFT then relaxed. One cell's values scatter about the glass's. Springs kept the hot anions from pairing. So fast a quench leaves more disorder than a real glass has, and the composition may really crystallise or unmix. VASP then calculated the cells in r²SCAN+rVV10 at one k-point, without spin. A cell counts as relaxed if no force is over 0.15 eV/Å. A learned potential proposes how the ions follow a strain or a field, and directions in which it slides are pinned. That can leave one cell's modulus a fifth too high. The moduli are Voigt's averages, an upper bound. Neighbours are counted within 1.32 times the cation's usual distance to its three nearest anions, and their means are over the cations. The mean bond length averages each kind of bond's median. The formation energy is from the elements' crystals and molecules, whose runs had their own cutoff and k-meshes, with no correction. The electrons' responses are plain r²SCAN's. The spectrum is of independent electrons on a finer mesh, with the empty bands raised by HSE06's shift. Tauc's line is fitted where α is 30,000 to 200,000 per cm, and no gap is given where it ends well below the cells' lowest transitions. The index is at 633 nm, from ε∞ in a finite field, with that spectrum's dispersion.", "check_against_measurements": {"summary": "Against measurements on dense films and bulk glasses of oxides and oxynitrides, this method's mean error, and its root-mean-square error in a change, were: density 1% low and 5% (45 cases); Young's modulus 18% low and 21% (29 cases); index 1% high and 3% (34 cases); dielectric constant κ 3% low and 37% (76 cases); Tauc gap 13% low and 23% (31 cases, and 1 with no value). Over amorphous materials of all sorts, they were 1% high and 2% for 50 bond lengths, and 1% high and 13% for 53 coordination numbers. No formation energy or thermal conductivity was compared.", "properties": {"density": {"bar": "met", "least_change_taken_as_resolved": "12%"}, "Young's modulus": {"bar": "missed, with an error in a change of 21% (23% among films), against a bar of 11% and 64% for predicting no change", "least_change_taken_as_resolved": "26%"}, "refractive index": {"bar": "missed, with an error in a change of 4.1% among films, against a bar of 3.5% and 19% for predicting no change", "least_change_taken_as_resolved": "7%"}, "dielectric constant κ": {"bar": "missed, with an error in a change of 37% (45% among films), against a bar of 15% and 90% for predicting no change", "least_change_taken_as_resolved": "57%"}, "Tauc gap": {"bar": "missed, with an error in a change of 23%, against a bar of 9% and 39% for predicting no change", "least_change_taken_as_resolved": "26%"}, "mean bond length": {"bar": "missed, with an error in a change of 2.7% among films, against a bar of 2% and 22% for predicting no change", "least_change_taken_as_resolved": "4%"}, "mean coordination number": {"bar": "missed, with an error in a change of 13% (15% among films), against a bar of 10% and 69% for predicting no change", "least_change_taken_as_resolved": "17%"}}}, "atoms_in_the_cell": {"O": 66, "Si": 32, "Zn": 2}, "density_g_per_cm3": 2.45, "youngs_modulus_gpa": 70.394, "mean_coordination": 3.971, "mean_bond_length_angstrom": 1.635, "formation_energy_ev_per_atom": -2.9, "static_dielectric_constant": 4.159, "refractive_index": 1.503, "tauc_gap_ev": 6.674, "bulk_modulus_gpa": 43.013, "shear_modulus_gpa": 28.68, "electronic_dielectric_constant": 2.235, "hse06_gap_between_levels_at_gamma_ev": 5.969, "failures": [], "structure_from_the_learned_potential": {"cubic_cell_side_angstrom": 11.246, "positions_angstrom": {"O": [[1.783, 5.701, 2.708], [9.69, 5.491, 1.964], [7.922, 7.494, 1.994], [8.952, 3.386, 3.31], [7.582, 1.227, 2.807], [0.266, 6.982, 10.19], [3.807, 10.22, 3.229], [9.417, 5.2, 6.103], [3.293, 9.882, 7.99], [10.886, 3.079, 1.639], [7.083, 4.831, 7.175], [3.188, 8.977, 5.517], [9.854, 3.53, 8.104], [5.865, 4.344, 2.851], [2.761, 2.898, 6.334], [9.314, 1.216, 4.83], [10.03, 4.638, 10.481], [2.468, 5.247, 5.205], [9.022, 6.902, 11.042], [0.638, 1.575, 5.433], [2.136, 8.873, 10.163], [10.312, 0.23, 7.077], [6.013, 2.901, 8.466], [0.694, 8.007, 3.777], [2.204, 0.291, 9.698], [6.226, 0.731, 9.776], [9.76, 6.186, 8.458], [5.676, 11.1, 4.741], [1.485, 1.496, 0.663], [4.246, 4.796, 7.42], [9.511, 10.98, 9.698], [7.052, 2.804, 4.82], [8.587, 9.781, 0.696], [11.038, 9.428, 11.145], [3.224, 7.726, 3.144], [11.119, 10.462, 4.72], [7.656, 9.639, 5.487], [4.666, 4.796, 0.563], [7.963, 0.905, 7.943], [2.903, 5.995, 9.458], [2.114, 3.12, 3.818], [7.148, 5.48, 4.729], [7.292, 5.166, 0.825], [10.276, 0.52, 0.903], [7.79, 7.278, 6.596], [4.907, 1.477, 2.875], [8.192, 2.674, 9.894], [1.517, 8.023, 7.33], [4.134, 7.461, 7.53], [3.149, 0.886, 4.777], [6.343, 2.7, 0.973], [2.391, 3.025, 9.935], [4.034, 1.39, 11.177], [5.553, 5.647, 9.135], [11.207, 4.499, 3.922], [7.196, 9.787, 2.938], [4.87, 4.074, 5.173], [10.766, 2.237, 10.33], [9.923, 8.307, 5.513], [9.751, 9.11, 2.957], [8.801, 9.475, 7.738], [1.37, 7.783, 1.209], [4.392, 10.18, 10.375], [6.021, 0.084, 0.989], [0.63, 5.05, 7.347], [5.463, 8.496, 4.378]], "Si": [[10.708, 8.96, 4.247], [10.052, 6.199, 10.043], [7.131, 1.801, 9.019], [8.364, 9.049, 2.125], [2.98, 10.125, 9.552], [2.959, 8.586, 7.065], [1.728, 7.329, 2.71], [5.159, 0.264, 10.884], [11.163, 1.854, 0.614], [4.37, 0.346, 3.892], [9.144, 11.024, 8.118], [3.898, 8.827, 4.081], [8.263, 2.102, 3.983], [8.583, 8.658, 6.361], [0.901, 8.293, 11.011], [5.866, 4.435, 8.083], [10.638, 0.549, 5.518], [9.706, 3.251, 9.687], [5.984, 4.28, 1.241], [2.121, 2.068, 5.079], [3.511, 4.268, 5.979], [7.905, 5.749, 6.12], [10.214, 4.131, 2.682], [8.452, 6.212, 1.174], [1.576, 4.659, 3.927], [6.262, 4.162, 4.368], [4.142, 6.203, 8.499], [2.51, 1.604, 10.636], [6.235, 1.393, 1.919], [9.839, 10.503, 11.216], [6.507, 9.743, 4.387], [10.312, 4.962, 7.443]], "Zn": [[1.287, 6.488, 8.347], [3.306, 4.417, 10.68]]}}, "structure_relaxed_by_dft": {"cubic_cell_side_angstrom": 11.223, "positions_angstrom": {"O": [[1.781, 5.684, 2.692], [9.663, 5.493, 1.958], [7.886, 7.485, 1.991], [8.929, 3.385, 3.316], [7.571, 1.226, 2.801], [0.263, 6.963, 10.164], [3.816, 10.204, 3.22], [9.403, 5.175, 6.071], [3.271, 9.872, 7.952], [10.867, 3.084, 1.643], [7.08, 4.808, 7.173], [3.166, 8.95, 5.49], [9.851, 3.513, 8.073], [5.852, 4.317, 2.841], [2.747, 2.899, 6.341], [9.29, 1.206, 4.832], [10.013, 4.626, 10.449], [2.458, 5.256, 5.204], [8.989, 6.892, 11.004], [0.633, 1.577, 5.419], [2.124, 8.85, 10.12], [10.308, 0.219, 7.071], [5.994, 2.889, 8.453], [0.704, 7.986, 3.766], [2.176, 0.29, 9.672], [6.231, 0.711, 9.753], [9.741, 6.168, 8.423], [5.669, 11.086, 4.758], [1.495, 1.503, 0.668], [4.237, 4.797, 7.413], [9.486, 10.981, 9.689], [7.032, 2.793, 4.828], [8.556, 9.771, 0.699], [11.005, 9.406, 11.12], [3.237, 7.702, 3.121], [11.097, 10.436, 4.706], [7.662, 9.623, 5.497], [4.648, 4.785, 0.55], [7.948, 0.896, 7.904], [2.891, 5.985, 9.45], [2.117, 3.124, 3.82], [7.12, 5.472, 4.723], [7.274, 5.152, 0.812], [10.261, 0.522, 0.917], [7.78, 7.252, 6.599], [4.903, 1.484, 2.874], [8.182, 2.662, 9.862], [1.487, 8.01, 7.307], [4.109, 7.45, 7.515], [3.152, 0.891, 4.785], [6.339, 2.691, 0.954], [2.362, 3.027, 9.89], [4.027, 1.394, 11.12], [5.553, 5.649, 9.119], [11.178, 4.506, 3.925], [7.18, 9.783, 2.951], [4.852, 4.062, 5.171], [10.761, 2.227, 10.307], [9.914, 8.272, 5.508], [9.731, 9.077, 2.947], [8.802, 9.441, 7.746], [1.377, 7.769, 1.198], [4.375, 10.157, 10.337], [5.999, 0.076, 0.988], [0.646, 5.042, 7.311], [5.463, 8.479, 4.396]], "Si": [[10.691, 8.932, 4.237], [10.025, 6.185, 10.013], [7.118, 1.789, 8.989], [8.336, 9.038, 2.128], [2.964, 10.107, 9.516], [2.935, 8.571, 7.037], [1.737, 7.313, 2.696], [5.149, 0.257, 10.851], [11.146, 1.857, 0.622], [4.371, 0.355, 3.895], [9.132, 10.998, 8.106], [3.903, 8.805, 4.066], [8.243, 2.096, 3.987], [8.581, 8.629, 6.365], [0.896, 8.277, 10.981], [5.854, 4.426, 8.073], [10.618, 0.543, 5.51], [9.698, 3.233, 9.657], [5.969, 4.265, 1.231], [2.117, 2.067, 5.081], [3.498, 4.268, 5.976], [7.891, 5.727, 6.109], [10.185, 4.135, 2.683], [8.422, 6.21, 1.166], [1.57, 4.661, 3.926], [6.241, 4.148, 4.362], [4.134, 6.199, 8.496], [2.496, 1.605, 10.598], [6.226, 1.389, 1.911], [9.812, 10.49, 11.202], [6.504, 9.731, 4.406], [10.303, 4.944, 7.406]], "Zn": [[1.28, 6.483, 8.337], [3.281, 4.399, 10.665]]}}, "run_times": ["melt and quench on the learned potential PET-MAD-S 1.6 (with VASP's single points, to correct its pressure), 6 runs (100 to 101 atoms): 3,277 to 8,249 s each on 4 vCPUs (AMD EPYC, Intel Xeon).", "r²SCAN+rVV10 relaxation in VASP, 6 runs (100 to 101 atoms): 782 to 1,248 s each on 16 vCPUs (AMD EPYC, Intel Xeon).", "r²SCAN response to a field in VASP, 4 runs (100 to 101 atoms): 673 to 1,471 s each on 16 vCPUs (AMD EPYC, Intel Xeon).", "r²SCAN response to a field in VASP (again, by damped steps, as the Born charges had missed their sum rule), 2 runs (100 to 101 atoms): 1,385 to 2,430 s each on 16 vCPUs (AMD EPYC).", "r²SCAN+rVV10 force constants in VASP, 4 runs (100 to 101 atoms): 1,100 to 1,558 s each on 16 vCPUs (AMD EPYC).", "r²SCAN+rVV10 elastic constants in VASP, 6 runs (100 to 101 atoms): 1,368 to 2,342 s each on 16 vCPUs (AMD EPYC, Intel Xeon).", "HSE06 levels in VASP, 4 runs (100 to 101 atoms): 155 to 209 s each on 16 vCPUs (AMD EPYC, Intel Xeon).", "r²SCAN optical spectrum in VASP, 4 runs (100 to 101 atoms): 340 to 589 s each on 16 vCPUs (AMD EPYC, Intel Xeon)."]}